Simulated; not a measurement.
{"film": "Ru", "face": "Ru(0001)", "precursor": "Ru(dmbd)(CO)3", "co_reactants": ["(CH3)3CNH2"], "abbreviations": {"dmbd": "2,3-dimethylbutadiene, C6H10"}, "about": "A calculated cycle of thermal atomic layer deposition (ALD), in growth on one face of the film itself, so it says nothing of nucleation on another material. Its values are calculated, and use a measurement only where they say so. The precursor and the process may never have been tried, and volatility wasn't calculated. * marks an adsorbed species, (g) a gas and (s) a solid. Formulas show which atoms are joined, and no multiple bonds.", "caveat": "In rev-vdW-DF2's tests of this slab with Cl, CO and an adatom, a finer k-mesh than the energies' moved an energy of adsorption by up to 0.01 eV (0.5%), a wider cell (where the site was the same) by 0.01 eV (0.6%), and more held layers by 0.07 eV (3.3%), where the percentages are of those energies' mean size.", "series": ["Thermal ALD on Ru(0001) with (CH3)3CNH2, in which the metal's precursor changes", "Thermal ALD on Ru(0001) from Ru(dmbd)(CO)3, in which the co-reactant changes", "Thermal ALD from Ru(dmbd)(CO)3 and (CH3)3CNH2, in which the film or its face changes"], "conditions": "Ru(dmbd)(CO)3 at 10 Pa for 2 s, then (CH3)3CNH2 at 100 Pa for 10 s, each followed by 5 s in vacuum.", "method": {"slab": "The slab was cut from the crystal at rev-vdW-DF2's lattice (a = 2.711, c = 4.276 Å), and is 6.4 Å thick, with its lowest 50% of atoms held.", "dft": "Plane-wave PAW DFT in our DFT code. Each adsorbed fragment and each step was calculated alone on a slab about 11 to 14 Å wide. Learned potentials proposed poses and paths, and rev-vdW-DF2 gave the structures and the adsorbates' harmonic vibrations. r²SCAN+rVV10, optB88-vdW and RPBE are single points on those. optB88-vdW is close kin to rev-vdW-DF2, so their agreement shows little. RPBE has no dispersion, and can leave a molecule unbound on those structures, which acts as a false barrier to its landing, so its kinetics means little for bulky precursors.", "network": "The steps were listed by rule: the loss of each ligand, the scissions of small fragments, chosen transfers of H and of ligands, and the ways to volatile products. A step outside that list may be faster. A metal complex or silane that any of our cycles doses is taken only in the pose in which it lands, even where a step makes it on the face. Some have a form that is lower by 0.2 to about 2 eV, so such a step can be far too slow. A larger ligand breaks down only by the one or two routes that a rough search with the learned potential PET-MAD found easiest, and takes H in one order. That choice matters: for one Ru precursor, adding other cycles' carbon fragments cut the growth 7 to 600 times, and the precursor's own deposition thousands of times.", "rates": "Harmonic transition-state theory, on the adsorbates' own modes less a saddle's lowest, with those under 50 cm⁻¹ raised to that, and ideal gases with their full entropy. There's no tunnelling, and equivalent paths count once. Diffusion and a molecule's landing in its adsorbed state are assumed to have no barrier. An atom joins or leaves a solid, with no barrier, as a bare adatom. On a flat face a lone one usually lies well above the solid, so the last ligand may leave more easily at a real step or island. A metal atom can also do so with one of the face's O, as at a kink, and in a further run with one halogen. Either can give etching, which may or may not be real. Where DFT's layers of a compound film's own elements, or of Al or Zn, gather into islands, atoms also pass straight between those and the solids, which can speed etching as well as growth, though a step's values are a lone adatom's. Other atoms first have to leave theirs.", "simulation": "Our own mean-field rate equations, with 15 sites a nm² and nothing fitted to measurements, ran from the clean face for up to 100 cycles. Residues can go on building up for thousands, so even a growth that isn't marked as still changing may later fall, or stop. By-products never return, one with a metal, Si or B but no C or H leaves no faster than its vapour pressure in that functional allows (where it isn't also a reactant, and the calculated solids and 100 Pa of O2 can make it up; RPBE's is often many powers of ten above the others', and can give false etching), and the face keeps its structure. In a cycle, residues stay on top and block the face, and a solid that their chemical potentials favour is only noted. The precursor was also run by itself, on the steps that all its cycles on this face share, and once more with its metal's carbides, nitrides, oxides and phosphides free to grow and one atomic layer of the film within reach. Any carbon of its own can also become graphite, with no barrier, in a third such run, and in no other. In those three its own O, and its N except on a nitride, are crowded as its other fragments are. No other solid has a surface of its own, so the model can miss the growth of an oxide that ends a real window. The cycles ended sooner only where they repeated exactly, or were very slow to integrate. Any others are marked as still changing if their deposit varied by over 5% plus 0.005 atoms a nm² in the last 30, unless they swing. A swing's mean can depend on the time steps. Bare foreign adatoms that are under 1e-20 a site name no solid, unless the face also holds islands of them, or bare carbon chains.", "crowding": "A fragment's binding weakens as in DFT's layers of it, or of one with the same two or more atoms other than H, and steeply beyond the densest, which a small cell can make too sharp for a large ligand. Any other, and NH3, is raised by the layer's spreading pressure times its van der Waals footprint, and if it's volatile by at most its binding. Any attraction in DFT's layers is left out, unless single atoms gather into islands. A gas with a calculated vapour pressure counts as volatile above 1e-4 Pa, a sharp switch that can itself start or stop the growth. Only this cycle's own layers lend their curves, so another cycle on this face may crowd the same fragment differently. A molecule that may lie on top of the layer takes almost no room, so one that evaporates slowly can pile up past a layer. A metal complex's saddle is raised as its reactants are, and any other by the mean of its two sides. There are no hydrogen bonds between unlike species, so NH3 and H2O are hindered too much. In 5678 of our rev-vdW-DF2 calculations of a fragment or a saddle in a layer of another, made after this rule was chosen, the mean rise was 0.52 eV, and 0.80 eV by this rule, whose mean error was 0.50 eV (77% of the rises' mean size). 40% of those layers were of O, CO, Cl or F, and 75% on pure metals. A full layer can jam, since a step's products need their whole size in it, which can give a false lack of growth. Growth can be very sensitive to those sizes: making one residue 7% smaller cut one cycle's a hundredfold, and giving fragments that differ only in H their own sizes, in place of one, moved some onsets by over 200 K, in several functionals alike. The model also assumes that H crowds only H, that bare metal atoms crowd only each other, that a co-reactant's own O, N, halogen, Si, B, Al or Zn species crowd only each other (but for O beside a halide or oxide precursor), and that all the rest crowd each other. In DFT's layers those groups do crowd each other. The assumption stands in for a real layer's defects and for reactions on top of it, so the groups' amounts can add up to more than a real face holds. One further run has a single group. Where a layer was calculated in two cells, and its lone fragment binds more strongly in the wider one than in the narrower, that gain is left out, as is any smaller repulsion."}, "checks_against_measurements": ["This model missed our pass mark against published processes (70% of each outcome right, and temperatures within 50 K, better than guessing their median and 75% in order). So did an earlier version, whose cases guided its changes. It ran at its own doses, on flat faces, and is fitted to no case, but wasn't built blind to any. Growth counted, self-limited or not, at any temperature that the paper tried, unless one foreign solid stayed favoured. The figures are rev-vdW-DF2's. Its new cases are too few for a pass. Of 6 processes that grew the metal, it grew it in 3, but all of those are just old cases with one more dose. In 6 that grew an oxide or a nitride, it grew no metal, but nothing else either. For 7 precursors, its temperatures of decomposition were a mean 219 K from the published ones (42% of the absolute temperature; +162 K with its sign), or 120 K (23%; +40 K) if their carbon can become graphite, against 85 K for guessing their median. Many of the published ones are only upper bounds, and one is disputed. On the old cases, which are no test of the changes, it grew the metal in 19 of the 24 that did (RPBE in 4, and rev-vdW-DF2 in 2 if every adsorbate crowds every other), and wrongly in 3 of the 11 that didn't. It was off by 78 K (16%; +58 K) in 18 lowest reported temperatures of growth, against 47 K for guessing, and by 267 K (50%; +255 K) in 8 of decomposition, or 126 K (24%; +37 K) with graphite, against 86 K. Temperatures outside 50 to 650 °C count as those ends, and without graphite 9 of the 15 precursors didn't decompose below 650 °C. Most of the processes that grew the metal burn the ligands of Ru, Rh or Ir, and none confirms the model's growth from a chloride, or of a silicide or an aluminide.", "Against the tabulated enthalpies of 26 whole reactions of 12 precursors (halides, carbonyls and RuO₄), for each molecule of precursor, the mean absolute error was 1.57 eV (47% of the mean size) in rev-vdW-DF2, 1.59 (47%) in r²SCAN+rVV10, 1.94 (57%) in optB88-vdW and 1.76 (52%) in RPBE. Every one was too far uphill in every method, so the methods' spread doesn't show this error. VASP repeated three of them in all but RPBE, and was a further 0.05 to 0.36 eV uphill (2% to 13% of the error). In rev-vdW-DF2, 93 differences between them of over 0.3 eV (5.1 on average) were 15% off, and 95% had the right sign. So rev-vdW-DF2 missed our pass mark (0.5 eV and 15%). For 3 that burn two precursors' ligands, the mean absolute error was 5.53 eV (8.9% of the mean size) in rev-vdW-DF2, 4.46 (7.1%) in r²SCAN+rVV10, 5.67 (9.1%) in optB88-vdW and 4.88 (7.8%) in RPBE. So rev-vdW-DF2 missed our pass mark (the same).", "Against 15 barriers of small molecules on Ru, Rh, Ir and NiAl, derived from measurements (three are those of functionals that match molecular beams, one of them RPBE), the mean absolute error was 0.41 eV (46% of the mean size) in rev-vdW-DF2, 0.50 (55%) in r²SCAN+rVV10, 0.35 (39%) in optB88-vdW and 0.16 (18%) in RPBE. On average rev-vdW-DF2 put the 7 from the gas 0.56 eV (77%) too low, the 5 splittings on the surface 0.29 eV (31%) too low and the 3 recombinations 0.28 eV (22%) too high. In rev-vdW-DF2, 29 differences between them of over 0.2 eV (0.87 on average) were 58% off, and 86% had the right sign. So rev-vdW-DF2 missed our pass mark (0.2 eV and 25%, with differences under 50% off and 85% right in sign). RPBE met it. Trends between faces are barely tested. No measured case had a halogen, a precursor or a large ligand, or was on Mo or a silicide.", "Against 9 binding energies of H, O and small molecules on Ru, Rh and Ir, derived from measurements, the mean absolute error was 0.33 eV (29% of the mean size) in rev-vdW-DF2, 0.49 (43%) in r²SCAN+rVV10, 0.33 (29%) in optB88-vdW and 0.29 (25%) in RPBE. In rev-vdW-DF2, all of them were too strong. RPBE's error is mostly that of NH₃ and two alkanes, which it binds too weakly or not at all. In rev-vdW-DF2, 7 differences between them of over 0.2 eV (0.61 on average) were 25% off, and 100% had the right sign. So rev-vdW-DF2 missed our pass mark (0.2 eV and 25%, with differences under 50% off and 85% right in sign). Trends between faces are barely tested. No measured case had a halogen, a precursor or a large ligand, or was on Mo or a compound."], "this_network": {"fragments": 92, "steps": {"with a saddle": 140, "with no saddle on their lowest proposed path": 4, "with an estimated top": 3}, "layers": 17}, "how_steps_are_given": "Each functional's list is the reaction energy and the barrier (electronic, in eV), and log10 of the rate constant per second at 200, 300 and 400 °C. All are for the bare face, and count from reactants that lie apart, so crowding changes them. A rate is the constant times each reactant's coverage, and a landing's is for one site at its dose's pressure. The bonds and the prefactor are rev-vdW-DF2's, and the prefactor goes with the electronic barrier at 300 °C. The lists of fastest steps rank only scissions, chosen transfers and desorption, and not additions or most other reverse steps, which may be faster.", "cycle": {"simulation": "rev-vdW-DF2's at 400 °C", "outcome": "no growth of Ru, with solid C favoured", "route": "A closed route for one unit of film, which doesn't run at any useful rate. It's pieced together from the commonest steps in any of that simulation's cycles, with a preference for taking up a co-reactant and for ordinary by-products. It builds more of a large ligand than it takes up, by running that ligand's breakdown backwards. That is unlikely to be real, as the listed steps can make few other large molecules.", "net": {"reaction": "Ru(dmbd)(CO)3(g) + 1/2 (CH3)3CNH2(g) → Ru(s) + 3/2 dmbd(g) + 3/2 CO2(g) + 1/2 HCN(g)", "electronic energy, and free energy at 200, 300 and 400 °C with each gas at 1 bar, in eV": {"rev-vdW-DF2": [0.79, -0.58, -0.85, -1.11], "r²SCAN+rVV10": [0.94, -0.43, -0.7, -0.96], "optB88-vdW": [0.81, -0.56, -0.83, -1.09], "RPBE": [0.54, -0.83, -1.1, -1.36]}, "agreement": "The functionals agree on the sign at 300 °C, where they differ by up to 0.40 eV, or 46% of its mean size.", "by_other_methods": {"about": "Enthalpy at 298 K, partly from measurement. The gases and the solid's free atoms are in each method, in Gaussians, with rev-vdW-DF2's vibrations. The atoms condense by their elements' measured enthalpies of sublimation (CRC Handbook, 2000), and a compound forms from its elements in rev-vdW-DF2. It has no spin–orbit coupling, whose lowering of a heavy atom would put deposition further downhill. No rate or simulation uses it. Against the tabulated enthalpies of 12 reductions of gaseous halides and oxides by H₂, the mean absolute error was 0.46 eV (20% of the mean size) in ωB97M-V, 0.55 (23%) in ωB97M(2) and 0.35 (15%) in CCSD(T). So ωB97M-V missed our pass mark (0.5 eV and 15%). On the 26 reactions by which the slabs' methods were checked, the mean absolute error was 0.72 eV (21% of the mean size) in ωB97M-V, 0.85 (25%) in ωB97M(2) and 0.32 (9.4%) in CCSD(T). On the 3 that burn ligands, the mean absolute error was 1.68 eV (2.7% of the mean size) in ωB97M-V, 1.68 (2.7%) in ωB97M(2) and 0.32 (2.1%) in CCSD(T) (on the 1 that gave a value). No scored case had Rh or Ir.", "enthalpy_at_25_°C_eV": {"CCSD(T)": 0.85, "ωB97M-V": 0.3, "ωB97M(2)": 1.24}}}, "doses": [{"dose": "Ru(dmbd)(CO)3", "sum": "Ru(dmbd)(CO)3(g) + 1/2 CH3C(C)CCH* + 3 CHC* → Ru(s) + 3/2 dmbd(g) + 3/2 CO2(g) + 7/2 C2*", "steps": [{"step": "Ru(dmbd)(CO)3(g) → Ru(dmbd)(CO)3*", "rev-vdW-DF2": [-3.77, 0.0, 3.7, 3.7, 3.6], "r²SCAN+rVV10": [-4.39, 0.0, 3.7, 3.7, 3.6], "optB88-vdW": [-3.63, 0.0, 3.7, 3.7, 3.6], "RPBE": [-0.92, 0.0, 3.7, 3.7, 3.6]}, {"step": "Ru(dmbd)(CO)3* → Ru(dmbd)(CO)2* + CO*", "rev-vdW-DF2": [-0.43, 0.2, 10.1, 10.6, 10.9], "r²SCAN+rVV10": [-0.44, 0.17, 10.5, 10.9, 11.1], "optB88-vdW": [-0.41, 0.27, 9.4, 10.0, 10.4], "RPBE": [-0.95, 0.0, 12.6, 12.6, 12.6], "bonds_at_the_saddle": "Ru–C 2.49 Å", "log10_prefactor": 12.4}, {"step": "Ru(dmbd)(CO)2* → Ru(dmbd)(CO)* + CO*", "rev-vdW-DF2": [-0.05, 0.44, 9.2, 10.1, 10.7], "r²SCAN+rVV10": [-0.13, 0.5, 8.6, 9.6, 10.3], "optB88-vdW": [-0.12, 0.29, 10.9, 11.5, 11.9], "RPBE": [0.03, 0.04, 13.0, 13.1, 13.1], "bonds_at_the_saddle": "Ru–C 3.05 Å", "log10_prefactor": 14.0}, {"step": "Ru(dmbd)(CO)* → Ru(dmbd)* + CO*", "rev-vdW-DF2": [-0.03, 0.3, 9.4, 10.1, 10.6], "r²SCAN+rVV10": [0.04, 0.36, 8.8, 9.6, 10.2], "optB88-vdW": [-0.13, 0.19, 10.6, 11.1, 11.4], "RPBE": [-0.71, 0.0, 13.0, 13.1, 13.1], "bonds_at_the_saddle": "Ru–C 2.79 Å", "log10_prefactor": 12.7}, {"step": "Ru(dmbd)* → Ru* + dmbd*", "note": "Its top is the highest of several saddles.", "rev-vdW-DF2": [-0.15, 4.7, 5.8, 6.7], "r²SCAN+rVV10": [-0.24, 0.7, 5.1, 6.2, 6.9], "optB88-vdW": [0.08, 0.87, 3.3, 4.7, 5.7], "RPBE": [0.63, 1.56, -4.0, -1.3, 0.5], "bonds_at_the_saddle": "Ru–C 2.98 Å", "log10_prefactor": 12.4}, {"step": "CHC* → C2* + H*", "times": "3", "rev-vdW-DF2": [0.48, 1.31, 0.7, 2.9, 4.5], "r²SCAN+rVV10": [0.42, 1.31, 0.7, 2.9, 4.5], "optB88-vdW": [0.52, 1.35, 0.3, 2.6, 4.2], "RPBE": [0.55, 1.37, 0.0, 2.4, 4.0], "bonds_at_the_saddle": "C–H 1.60 Å", "log10_prefactor": 14.4}, {"step": "CH3C(C)CCH* + H* → CH3C(C)CCH2*", "times": "1/2", "rev-vdW-DF2": [0.32, 0.7, 5.6, 6.9, 7.9], "r²SCAN+rVV10": [0.39, 5.2, 6.6, 7.6], "optB88-vdW": [0.21, 0.69, 5.6, 7.0, 7.9], "RPBE": [0.26, 0.68, 5.7, 7.0, 8.0], "bonds_at_the_saddle": "C–H 1.52 Å", "log10_prefactor": 13.0}, {"step": "CH3C(C)CCH2* + H* → CH3C(C)CCH3*", "times": "1/2", "rev-vdW-DF2": [0.33, 0.67, 6.1, 7.4, 8.3], "r²SCAN+rVV10": [0.35, 0.7, 5.7, 7.1, 8.1], "optB88-vdW": [0.26, 0.67, 6.1, 7.4, 8.3], "RPBE": [0.22, 0.63, 6.5, 7.7, 8.6], "bonds_at_the_saddle": "C–H 1.55 Å", "log10_prefactor": 13.3}, {"step": "CO* → C* + O*", "times": "3/2", "rev-vdW-DF2": [-0.25, 2.03, -8.7, -5.1, -2.5], "r²SCAN+rVV10": [-0.44, 2.07, -9.1, -5.4, -2.8], "optB88-vdW": [-0.18, 2.13, -9.8, -5.9, -3.2], "RPBE": [0.21, 2.42, -12.9, -8.5, -5.4], "bonds_at_the_saddle": "C–O 1.77 Å", "log10_prefactor": 12.8}, {"step": "CH3C(C)CCH3* + C* → CH3C(C)C(C)CH3*", "times": "1/2", "rev-vdW-DF2": [-0.37, 0.92, 2.9, 4.6, 5.8], "r²SCAN+rVV10": [-0.19, 1.08, 1.1, 3.1, 4.6], "optB88-vdW": [-0.4, 0.91, 3.0, 4.7, 5.9], "RPBE": [-0.53, 0.83, 3.8, 5.3, 6.5], "bonds_at_the_saddle": "C–C 2.05 Å", "log10_prefactor": 12.7}, {"step": "CH3C(C)C(C)CH3* + H* → CH3C(C)C(CH)CH3*", "times": "1/2", "rev-vdW-DF2": [0.27, 0.57, 7.2, 8.2, 9.0], "r²SCAN+rVV10": [0.29, 0.6, 6.8, 8.0, 8.8], "optB88-vdW": [0.24, 0.57, 7.2, 8.2, 9.0], "RPBE": [0.27, 0.57, 7.1, 8.2, 9.0], "bonds_at_the_saddle": "C–H 1.59 Å", "log10_prefactor": 13.2}, {"step": "CH3C(C)C(CH)CH3* + H* → CH3C(C)C(CH2)CH3*", "times": "1/2", "rev-vdW-DF2": [0.56, 4.8, 6.2, 7.2], "r²SCAN+rVV10": [0.62, 0.78, 4.4, 5.9, 7.0], "optB88-vdW": [0.47, 4.8, 6.3, 7.3], "RPBE": [0.53, 4.8, 6.2, 7.3], "bonds_at_the_saddle": "C–H 1.49 Å", "log10_prefactor": 12.8}, {"step": "CH3C(C)C(CH2)CH3* + H* → CH3C(CH)C(CH2)CH3*", "times": "1/2", "rev-vdW-DF2": [0.33, 0.58, 7.0, 8.1, 8.9], "r²SCAN+rVV10": [0.37, 0.62, 6.6, 7.8, 8.6], "optB88-vdW": [0.31, 0.58, 7.0, 8.1, 8.9], "RPBE": [0.33, 0.58, 7.0, 8.1, 8.9], "bonds_at_the_saddle": "C–H 1.59 Å", "log10_prefactor": 13.2}, {"step": "CH3C(CH)C(CH2)CH3* + H* → dmbd*", "times": "1/2", "rev-vdW-DF2": [0.42, 0.64, 6.1, 7.4, 8.2], "r²SCAN+rVV10": [0.47, 0.69, 5.6, 6.9, 7.9], "optB88-vdW": [0.37, 0.64, 6.1, 7.4, 8.3], "RPBE": [0.39, 0.65, 6.1, 7.3, 8.2], "bonds_at_the_saddle": "C–H 1.56 Å", "log10_prefactor": 13.0}, {"step": "dmbd* → dmbd(g)", "times": "3/2", "rev-vdW-DF2": [2.54, 2.54, -9.0, -4.2, -0.8], "r²SCAN+rVV10": [2.95, 2.95, -13.4, -7.8, -3.9], "optB88-vdW": [2.28, 2.28, -6.2, -1.9, 1.1], "RPBE": [0.68, 0.68, 10.8, 12.2, 13.1], "log10_prefactor": 18.2}, {"step": "CO* + O* → CO2*", "times": "3/2", "rev-vdW-DF2": [1.39, 1.67, -4.9, -1.8, 0.4], "r²SCAN+rVV10": [1.45, 1.85, -6.7, -3.3, -0.9], "optB88-vdW": [1.46, 1.68, -5.0, -1.9, 0.3], "RPBE": [1.5, 1.68, -4.9, -1.8, 0.3], "bonds_at_the_saddle": "O–C 1.69 Å", "log10_prefactor": 12.9}, {"step": "CO2* → CO2(g)", "times": "3/2", "rev-vdW-DF2": [0.5, 0.5, 10.9, 11.8, 12.4], "r²SCAN+rVV10": [8.3, 9.7, 10.6], "optB88-vdW": [0.45, 0.45, 11.4, 12.2, 12.8], "RPBE": [-0.37, 0.0, 13.0, 13.1, 13.1], "log10_prefactor": 16.2}, {"step": "2 C* → C2*", "times": "1/2", "rev-vdW-DF2": [1.89, -6.7, -3.2, -0.8], "r²SCAN+rVV10": [0.87, 2.03, -8.3, -4.5, -1.8], "optB88-vdW": [0.73, 1.89, -6.8, -3.3, -0.8], "RPBE": [0.68, 1.84, -6.2, -2.8, -0.4], "bonds_at_the_saddle": "C–C 2.03 Å", "log10_prefactor": 13.4}, {"step": "Ru* → Ru(s)", "reaction_energy_eV": {"rev-vdW-DF2": -1.34, "r²SCAN+rVV10": -1.37, "optB88-vdW": -1.26, "RPBE": -1.24}}]}, {"dose": "(CH3)3CNH2", "sum": "1/2 (CH3)3CNH2(g) + 7/2 C2* → 1/2 CH3C(C)CCH* + 1/2 HCN(g) + 3 CHC*", "steps": [{"step": "(CH3)3CNH2(g) → (CH3)3CNH2*", "times": "1/2", "rev-vdW-DF2": [-1.44, 0.0, 5.0, 4.9, 4.9], "r²SCAN+rVV10": [-1.65, 0.0, 5.0, 4.9, 4.9], "optB88-vdW": [-1.48, 0.0, 5.0, 4.9, 4.9], "RPBE": [-0.3, 0.0, 3.5, 3.1, 2.9]}, {"step": "(CH3)3CNH2* → CH3C(CH2)(CH3)NH2* + H*", "times": "1/2", "rev-vdW-DF2": [-0.31, 0.57, 7.8, 8.6, 9.2], "r²SCAN+rVV10": [-0.42, 0.56, 7.9, 8.7, 9.3], "optB88-vdW": [-0.15, 0.69, 6.5, 7.5, 8.3], "RPBE": [0.06, 0.85, 4.8, 6.2, 7.1], "bonds_at_the_saddle": "C–H 1.55 Å", "log10_prefactor": 13.6}, {"step": "CH3C(CH2)(CH3)NH2* → CH3C(CH)(CH3)NH2* + H*", "times": "1/2", "rev-vdW-DF2": [-0.33, 0.34, 10.5, 11.0, 11.4], "r²SCAN+rVV10": [-0.37, 0.36, 10.3, 10.9, 11.2], "optB88-vdW": [-0.25, 0.38, 10.1, 10.7, 11.1], "RPBE": [-0.23, 0.39, 10.0, 10.6, 11.0], "bonds_at_the_saddle": "C–H 1.64 Å", "log10_prefactor": 14.0}, {"step": "CH3C(CH)(CH3)NH2* → CH3C(C)(CH3)NH2* + H*", "times": "1/2", "rev-vdW-DF2": [-0.56, 0.24, 11.4, 11.7, 11.9], "r²SCAN+rVV10": [-0.64, 0.22, 11.5, 11.8, 12.0], "optB88-vdW": [-0.51, 0.27, 11.0, 11.4, 11.7], "RPBE": [-0.52, 0.29, 10.8, 11.2, 11.5], "bonds_at_the_saddle": "C–H 1.58 Å", "log10_prefactor": 13.7}, {"step": "CH3C(C)(CH3)NH2* → CH3C(C)CH3* + NH2*", "times": "1/2", "rev-vdW-DF2": [-0.39, 0.97, 4.0, 5.7, 6.8], "r²SCAN+rVV10": [-0.44, 1.0, 3.6, 5.4, 6.6], "optB88-vdW": [-0.38, 0.95, 4.1, 5.8, 7.0], "RPBE": [-0.31, 1.05, 3.1, 4.9, 6.2], "bonds_at_the_saddle": "C–N 2.08 Å", "log10_prefactor": 14.2}, {"step": "CH3C(C)CH3* → CH3C(C)CH2* + H*", "times": "1/2", "rev-vdW-DF2": [-0.27, 0.71, 6.5, 7.6, 8.3], "r²SCAN+rVV10": [-0.39, 0.73, 6.3, 7.4, 8.2], "optB88-vdW": [-0.12, 0.83, 5.3, 6.5, 7.5], "RPBE": [-0.04, 0.87, 4.8, 6.2, 7.2], "bonds_at_the_saddle": "C–H 1.57 Å", "log10_prefactor": 13.8}, {"step": "CH3C(C)CH2* → CH3C(C)CH* + H*", "times": "1/2", "rev-vdW-DF2": [-0.24, 0.34, 10.6, 11.1, 11.4], "r²SCAN+rVV10": [-0.27, 0.34, 10.6, 11.0, 11.4], "optB88-vdW": [-0.2, 0.38, 10.1, 10.7, 11.1], "RPBE": [-0.22, 0.36, 10.4, 10.9, 11.2], "bonds_at_the_saddle": "C–H 1.59 Å", "log10_prefactor": 14.0}, {"step": "CH3C(C)CH* → CH3C(C)C* + H*", "times": "1/2", "rev-vdW-DF2": [0.07, 0.63, 7.6, 8.6, 9.3], "r²SCAN+rVV10": [0.05, 0.65, 7.5, 8.5, 9.2], "optB88-vdW": [0.16, 0.71, 6.8, 7.9, 8.7], "RPBE": [0.14, 0.7, 6.9, 8.0, 8.7], "bonds_at_the_saddle": "C–H 1.66 Å", "log10_prefactor": 14.2}, {"step": "CH3C(C)C* → CH3CC* + C*", "times": "1/2", "rev-vdW-DF2": [-0.26, 0.82, 5.0, 6.5, 7.6], "r²SCAN+rVV10": [-0.4, 0.82, 5.1, 6.6, 7.6], "optB88-vdW": [-0.23, 0.82, 5.0, 6.5, 7.6], "RPBE": [-0.21, 0.84, 4.9, 6.4, 7.5], "bonds_at_the_saddle": "C–C 2.05 Å", "log10_prefactor": 13.8}, {"step": "NH2* → NH* + H*", "times": "1/2", "rev-vdW-DF2": [-0.68, 0.69, 7.2, 8.2, 9.0], "r²SCAN+rVV10": [-0.77, 0.69, 7.2, 8.2, 9.0], "optB88-vdW": [-0.62, 0.75, 6.6, 7.7, 8.5], "RPBE": [-0.55, 0.79, 6.1, 7.3, 8.2], "bonds_at_the_saddle": "N–H 1.36 Å", "log10_prefactor": 14.3}, {"step": "NH* → H* + N*", "times": "1/2", "rev-vdW-DF2": [-0.18, 1.07, 3.3, 5.1, 6.3], "r²SCAN+rVV10": [-0.25, 1.1, 3.0, 4.8, 6.1], "optB88-vdW": [-0.13, 1.12, 2.9, 4.7, 6.0], "RPBE": [-0.15, 1.09, 3.2, 5.0, 6.2], "bonds_at_the_saddle": "N–H 1.44 Å", "log10_prefactor": 14.5}, {"step": "C2* + H* → CHC*", "times": "7/2", "rev-vdW-DF2": [-0.48, 0.82, 4.7, 6.3, 7.4], "r²SCAN+rVV10": [-0.42, 0.89, 4.1, 5.7, 6.9], "optB88-vdW": [-0.52, 0.83, 4.7, 6.3, 7.3], "RPBE": [-0.55, 0.82, 4.8, 6.3, 7.4], "bonds_at_the_saddle": "C–H 1.60 Å", "log10_prefactor": 13.5}, {"step": "CH3CC* + CHC* → CH3C(C)CCH*", "times": "1/2", "rev-vdW-DF2": [-0.06, 1.19, -0.1, 2.2, 3.7], "r²SCAN+rVV10": [0.05, 1.3, -1.2, 1.2, 2.9], "optB88-vdW": [-0.12, 1.2, -0.1, 2.1, 3.7], "RPBE": [-0.09, 1.24, -0.6, 1.7, 3.3], "bonds_at_the_saddle": "C–C 1.92 Å", "log10_prefactor": 12.6}, {"step": "C* + H* → CH*", "times": "1/2", "rev-vdW-DF2": [-0.05, 0.79, 4.9, 6.4, 7.5], "r²SCAN+rVV10": [0.04, 0.86, 4.2, 5.8, 7.0], "optB88-vdW": [-0.11, 0.79, 5.0, 6.4, 7.5], "RPBE": [-0.12, 0.78, 5.1, 6.6, 7.6], "bonds_at_the_saddle": "C–H 1.62 Å", "log10_prefactor": 13.4}, {"step": "CH* + N* → HCN*", "times": "1/2", "rev-vdW-DF2": [1.1, 1.74, -5.2, -1.9, 0.4], "r²SCAN+rVV10": [1.22, 1.9, -6.9, -3.3, -0.8], "optB88-vdW": [1.12, 1.76, -5.4, -2.1, 0.2], "RPBE": [1.07, 1.7, -4.8, -1.6, 0.6], "bonds_at_the_saddle": "C–N 1.88 Å", "log10_prefactor": 13.4}, {"step": "HCN* → HCN(g)", "times": "1/2", "rev-vdW-DF2": [2.05, 2.05, -4.6, -0.9, 1.7], "r²SCAN+rVV10": [2.3, 2.3, -7.3, -3.1, -0.2], "optB88-vdW": [1.86, 1.86, -2.7, 0.7, 3.1], "RPBE": [1.21, 1.21, 4.3, 6.4, 8.0], "log10_prefactor": 17.1}]}]}, "competing_reactions": {"fastest_steps_of_each_reactant_and_ligand": {"Ru(dmbd)(CO)3*": [{"step": "Ru(dmbd)(CO)3* → Ru(CH3C(CH)C(CH2)CH3)(CO)3* + H*", "note": "Its top is the highest of several saddles.", "rev-vdW-DF2": [-0.33, 0.28, 12.8, 12.9, 13.0], "r²SCAN+rVV10": [-0.41, 0.17, 13.0, 13.1, 13.1], "optB88-vdW": [-0.18, 0.41, 11.4, 11.7, 12.0], "RPBE": [-0.36, 0.57, 9.6, 10.3, 10.8], "bonds_at_the_saddle": "C–H 1.59 Å", "log10_prefactor": 15.3}, {"step": "Ru(dmbd)(CO)3* → Ru(dmbd)(CO)2* + CO*", "values": "as above"}, {"step": "Ru(dmbd)(CO)3* → Ru(CO)3* + dmbd*", "note": "Its top isn't a converged saddle, but is held where a learned potential's was.", "rev-vdW-DF2": [-0.54, 0.3, 2.7, 4.3], "r²SCAN+rVV10": [-0.63, 1.33, -0.3, 2.1, 3.9], "optB88-vdW": [-0.34, 1.31, -0.1, 2.3, 4.0], "RPBE": [-0.5, 1.12, 1.9, 4.0, 5.4], "log10_prefactor": 13.8}, {"step": "Ru(dmbd)(CO)3* → Ru(dmbd)(CO)3(g)", "rev-vdW-DF2": [3.77, 3.77, -20.1, -13.1, -8.2], "r²SCAN+rVV10": [4.39, 4.39, -26.7, -18.5, -12.8], "optB88-vdW": [3.63, 3.63, -18.7, -11.9, -7.1], "RPBE": [0.92, 0.92, 10.2, 12.0, 13.1], "log10_prefactor": 20.1}], "(CH3)3CNH2*": [{"step": "(CH3)3CNH2* → CH3C(CH2)(CH3)NH2* + H*", "values": "as above"}, {"step": "(CH3)3CNH2* → (CH3)3CNH2(g)", "rev-vdW-DF2": [1.44, 1.44, 2.4, 4.9, 6.7], "r²SCAN+rVV10": [1.65, 1.65, 0.2, 3.1, 5.1], "optB88-vdW": [1.48, 1.48, 1.9, 4.5, 6.3], "RPBE": [0.3, 0.3, 13.0, 13.1, 13.1], "log10_prefactor": 17.6}], "dmbd*": [{"step": "dmbd* → CH3C(CH)C(CH2)CH3* + H*", "rev-vdW-DF2": [-0.42, 0.22, 11.9, 12.1, 12.3], "r²SCAN+rVV10": [-0.47, 0.22, 11.8, 12.1, 12.3], "optB88-vdW": [-0.37, 0.27, 11.4, 11.7, 11.9], "RPBE": [-0.39, 0.25, 11.5, 11.8, 12.0], "bonds_at_the_saddle": "C–H 1.56 Å", "log10_prefactor": 14.0}, {"step": "dmbd* → dmbd(g)", "values": "as above"}], "CO*": [{"step": "CO* → CO(g)", "rev-vdW-DF2": [2.03, 2.03, -5.3, -1.7, 0.8], "r²SCAN+rVV10": [2.22, 2.22, -7.3, -3.4, -0.6], "optB88-vdW": [1.99, 1.99, -4.8, -1.3, 1.1], "RPBE": [1.65, 1.65, -1.2, 1.7, 3.7], "log10_prefactor": 16.2}, {"step": "CO* → C* + O*", "values": "as above"}]}, "the_precursor_alone": {"about": "One dose and purge of the precursor on the clean face at 400 °C, in rev-vdW-DF2's simulation.", "gases_given_off_less_taken_up_per_nm2": {"H2(g)": 8.7, "CO(g)": 8.7, "Ru(dmbd)(CO)3(g)": -2.9, "C2H2(g)": 0.25}, "left_on_each_nm2": {"CH3C(C)CCH*": 2.7, "C2*": 1.5, "CH*": 0.096, "CHC*": 0.061}, "one_of_its_routes": "Ru(dmbd)(CO)3(g) → Ru(s) + CH3C(C)CCH* + 1/2 C2H2(g) + 3 CO(g) + 5/2 H2(g)", "steps": [{"step": "Ru(dmbd)(CO)3(g) → Ru(dmbd)(CO)3*", "values": "as above"}, {"step": "Ru(dmbd)(CO)3* → Ru(CH3C(CH)C(CH2)CH3)(CO)3* + H*", "values": "as above"}, {"step": "Ru(CH3C(CH)C(CH2)CH3)(CO)3* → Ru(CO)3* + CH3C(CH)C(CH2)CH3*", "rev-vdW-DF2": [-0.63, 0.07, 11.8, 12.0, 12.1], "r²SCAN+rVV10": [-0.69, 0.11, 11.4, 11.6, 11.8], "optB88-vdW": [-0.53, 0.0, 12.7, 12.7, 12.7], "RPBE": [-0.53, 0.0, 13.0, 13.1, 13.1], "bonds_at_the_saddle": "Ru–C 2.80 Å", "log10_prefactor": 12.6}, {"step": "CH3C(CH)C(CH2)CH3* → CH3C(C)C(CH2)CH3* + H*", "rev-vdW-DF2": [-0.33, 0.25, 11.4, 11.7, 12.0], "r²SCAN+rVV10": [-0.37, 0.25, 11.4, 11.8, 12.0], "optB88-vdW": [-0.31, 0.27, 11.2, 11.6, 11.8], "RPBE": [-0.33, 0.25, 11.4, 11.7, 12.0], "bonds_at_the_saddle": "C–H 1.59 Å", "log10_prefactor": 13.9}, {"step": "CH3C(C)C(CH2)CH3* → CH3C(C)C(CH)CH3* + H*", "rev-vdW-DF2": [-0.56, 0.18, 12.2, 12.4, 12.5], "r²SCAN+rVV10": [-0.62, 0.16, 12.5, 12.6, 12.7], "optB88-vdW": [-0.47, 0.27, 11.3, 11.6, 11.9], "RPBE": [-0.53, 0.21, 11.9, 12.1, 12.3], "bonds_at_the_saddle": "C–H 1.49 Å", "log10_prefactor": 14.0}, {"step": "CH3C(C)C(CH)CH3* → CH3C(C)CCH3* + CH*", "rev-vdW-DF2": [0.05, 0.79, 4.9, 6.4, 7.4], "r²SCAN+rVV10": [-0.07, 0.83, 4.5, 6.0, 7.1], "optB88-vdW": [0.05, 0.81, 4.8, 6.2, 7.3], "RPBE": [0.14, 0.83, 4.5, 6.0, 7.1], "bonds_at_the_saddle": "C–C 1.94 Å", "log10_prefactor": 13.3}, {"step": "Ru(CO)3* → Ru(CO)2* + CO*", "note": "Its top isn't a converged saddle, but is held where a learned potential's was.", "rev-vdW-DF2": [-0.11, 0.21, 11.0, 11.3, 11.6], "r²SCAN+rVV10": [-0.18, 0.24, 10.7, 11.1, 11.4], "optB88-vdW": [-0.08, 0.23, 10.8, 11.2, 11.5], "RPBE": [-0.05, 0.26, 10.4, 10.9, 11.2], "log10_prefactor": 13.2}, {"step": "CH3C(C)CCH3* → CH3C(C)CCH2* + H*", "rev-vdW-DF2": [-0.33, 0.33, 10.5, 10.9, 11.2], "r²SCAN+rVV10": [-0.35, 0.35, 10.2, 10.7, 11.1], "optB88-vdW": [-0.26, 0.41, 9.7, 10.2, 10.7], "RPBE": [-0.22, 0.42, 9.6, 10.2, 10.6], "bonds_at_the_saddle": "C–H 1.55 Å", "log10_prefactor": 13.8}, {"step": "CH3C(C)CCH2* → CH3C(C)CCH* + H*", "rev-vdW-DF2": [-0.32, 0.38, 10.3, 10.9, 11.2], "r²SCAN+rVV10": [-0.39, 0.34, 10.7, 11.2, 11.5], "optB88-vdW": [-0.21, 0.48, 9.3, 10.0, 10.5], "RPBE": [-0.26, 0.42, 9.9, 10.5, 10.9], "bonds_at_the_saddle": "C–H 1.52 Å", "log10_prefactor": 14.2}, {"step": "Ru(CO)2* → Ru(CO)* + CO*", "rev-vdW-DF2": [0.18, 0.41, 9.1, 9.9, 10.5], "r²SCAN+rVV10": [0.25, 0.51, 8.0, 9.0, 9.7], "optB88-vdW": [0.07, 0.33, 10.0, 10.6, 11.1], "RPBE": [-0.23, 0.13, 12.1, 12.4, 12.6], "bonds_at_the_saddle": "Ru–O 3.27 Å", "log10_prefactor": 13.5}, {"step": "Ru(CO)* → Ru* + CO*", "rev-vdW-DF2": [-0.19, 0.27, 10.0, 10.5, 10.9], "r²SCAN+rVV10": [-0.21, 0.27, 9.9, 10.5, 10.8], "optB88-vdW": [-0.22, 0.26, 10.1, 10.5, 10.9], "RPBE": [-0.22, 0.31, 9.6, 10.2, 10.6], "bonds_at_the_saddle": "Ru–C 2.84 Å", "log10_prefactor": 12.9}, {"step": "CO* → CO(g)", "times": "3", "values": "as above"}, {"step": "2 CH* → C2H2*", "times": "1/2", "rev-vdW-DF2": [0.42, 1.22, -0.2, 2.1, 3.7], "r²SCAN+rVV10": [0.53, 1.34, -1.6, 1.0, 2.7], "optB88-vdW": [0.45, 1.23, -0.4, 2.0, 3.6], "RPBE": [0.38, 1.17, 0.3, 2.5, 4.1], "bonds_at_the_saddle": "C–C 2.09 Å", "log10_prefactor": 12.8}, {"step": "C2H2* → C2H2(g)", "times": "1/2", "rev-vdW-DF2": [3.22, 3.22, -17.1, -11.2, -7.1], "r²SCAN+rVV10": [3.5, 3.5, -20.1, -13.7, -9.2], "optB88-vdW": [3.0, 3.0, -14.8, -9.3, -5.5], "RPBE": [2.42, 2.42, -8.7, -4.2, -1.1], "log10_prefactor": 17.1}, {"step": "2 H* → H2*, with no saddle by assumption", "times": "5/2", "note": "Many starts of H2* fell apart as they relaxed on the learned potential PET-MAD, so the simulation lets it split and rejoin with no saddle, beside any path that has one. DFT didn't test that.", "reaction_energy_eV": {"rev-vdW-DF2": 0.71, "r²SCAN+rVV10": 0.77, "optB88-vdW": 0.67, "RPBE": 0.66}}, {"step": "H2* → H2(g)", "times": "5/2", "rev-vdW-DF2": [0.52, 0.52, 9.1, 9.9, 10.5], "r²SCAN+rVV10": [0.69, 0.69, 7.3, 8.5, 9.3], "optB88-vdW": [0.44, 0.44, 9.9, 10.6, 11.1], "RPBE": [0.28, 0.28, 11.6, 12.0, 12.3], "log10_prefactor": 14.5}, {"step": "Ru* → Ru(s)", "values": "as above"}]}, "by_thermodynamics": {"about": "Each reactant's most favourable overall reaction by itself or with the film, whatever its rate, among the calculated solids and this network's gases, by rev-vdW-DF2's free energy at 300 °C.", "Ru(dmbd)(CO)3": {"reaction": "Ru(dmbd)(CO)3(g) → Ru(s) + 5 C(s) + 3/2 CO2(g) + 5/2 CH4(g)", "electronic energy, and free energy at 200, 300 and 400 °C with each gas at 1 bar, in eV": {"rev-vdW-DF2": [-3.3, -4.96, -5.27, -5.58], "r²SCAN+rVV10": [-3.36, -5.02, -5.33, -5.63], "optB88-vdW": [-3.24, -4.9, -5.21, -5.51], "RPBE": [-2.76, -4.42, -4.73, -5.03]}, "agreement": "The functionals agree on the sign at 300 °C, where they differ by up to 0.60 eV, or 12% of its mean size."}, "(CH3)3CNH2": {"reaction": "(CH3)3CNH2(g) → 5/4 C(s) + 1/2 N2(g) + 11/4 CH4(g)", "electronic energy, and free energy at 200, 300 and 400 °C with each gas at 1 bar, in eV": {"rev-vdW-DF2": [-0.53, -2.19, -2.48, -2.77], "r²SCAN+rVV10": [-0.49, -2.15, -2.44, -2.73], "optB88-vdW": [-0.62, -2.29, -2.58, -2.87], "RPBE": [-0.92, -2.58, -2.88, -3.17]}, "agreement": "The functionals agree on the sign at 300 °C, where they differ by up to 0.44 eV, or 17% of its mean size."}}, "decomposition_in_the_gas": {"method": "Single points in Gaussian bases in our DFT code, on PBE0-D3(BJ) structures, for the single steps that a search with the learned potential OrbMol-v2 found likeliest. Saddles have transition-state theory's rates, and bonds that break without one a ceiling, from rejoining at every collision. The rates are for 10 Pa of the vapour in 100 Pa of N2, and are forward ones alone, so less is lost where the products rejoin. Surfaces, chains and routes of several steps aren't counted, and can be far faster. Against 5 measured rates of silanes' and aluminium alkyls' eliminations at high pressure, the rates were off by a mean factor of 18.1 in ωB97M-V, 19.8 in PBE0-D3(BJ) and 86.0 in r²SCAN-D4. As free-energy barriers, in ωB97M-V, 8 differences between them of over 0.2 eV (0.68 on average) were 29% off, and 100% had the right sign. So ωB97M-V missed our pass mark (tenfold, with differences under 50% off and 85% right in sign). No transition metal's rate was checked, nor the slowing at low pressure. These rates aren't in the simulation.", "Ru(dmbd)(CO)3": {"fastest_at_400_°C": "Ru(dmbd)(CO)3 → Ru(dmbd)(CO)2 + CO", "log10 of a ceiling on the calculated channels' forward rate per second at 200, 300 and 400 °C": {"ωB97M-V": [0.7, 3.8, 5.8], "PBE0-D3(BJ)": [-1.4, 2.1, 4.5], "r²SCAN-D4": [-1.9, 1.7, 4.2], "ωB97M(2)": [-1.0, 2.4, 4.8], "CCSD(T)": [0.2, 3.4, 5.5]}}, "(CH3)3CNH2": {"fastest_at_400_°C": "(CH3)3CNH2 → CH3C(CH3)NH2 + CH3", "log10 of a ceiling on the calculated channels' forward rate per second at 200, 300 and 400 °C": {"ωB97M-V": [-17.9, -11.6, -7.0], "PBE0-D3(BJ)": [-16.1, -9.9, -5.6], "r²SCAN-D4": [-13.8, -7.9, -3.9], "ωB97M(2)": [-18.6, -12.3, -7.6], "CCSD(T)": [-18.3, -11.8, -7.1]}}}}, "simulated_growth": {"about": "Simulated every 25 °C. Growth is the metal's atoms a nm² in the last cycle, and counts from 0.15. It's unlimited, as in chemical vapour deposition, if it's over 30 or if a dose of the precursor by itself still deposits over a quarter as much after 200 to 1,900 s of it, on the shared steps, which lack any traps or routes that this cycle's add. That deposit may then still be changing, by tenfold or more. What one reactant deposits otherwise is named at about that share, and etching is a net loss of the metal. Such rates assume an endless supply of gas. Self-limited growth needn't be saturated, since the cycle may clear the residues that stop a reactant by itself. A window is where growth is self-limited, the metal's share of the deposit is within 9 at.% of the film's, the precursor doesn't go on depositing with its residues, and no foreign solid is named. One is named only if it's favoured at the end of every dose (in unlimited growth, of the precursor's), among the elements and the incomplete set of compounds, nearly all binary, that were calculated. The face also has to hold over one atom a nm² of each of its foreign elements, even if only in whole ligands, so a solid may be favoured within a window too. Of several, the one that gains most for each of its atoms is named, though another may be more stable. All four functionals put every checked deposition from a halide, a carbonyl or RuO4 too far uphill, by about half of its enthalpy's mean size, so a lack of growth, or etching, may be false even where they agree.", "doubt": "The precursor's carbon has no sink in the model's main runs, so any that stays shuts the face, and limits the growth by assumption. A lack of deposition by the precursor alone, or a window's upper end, is therefore no sign that it's stable. In the other limit, if its carbon can also become graphite with no barrier, which may be too easy, the precursor alone first goes on depositing at 275 °C in rev-vdW-DF2. Only bare C atoms and chains become graphite, so any other fragments can jam the face, and delay that by over 100 K.", "rev-vdW-DF2": {"outcomes": {"50 to 400 °C": "no growth of Ru, with solid C favoured", "425 to 650 °C": "no growth of Ru, with solid C favoured; the precursor by itself deposits more if its residues can form RuC (which is unstable to its elements at 300 °C, and so stands for an impure film)"}, "°C": [100, 150, 200, 250, 300, 350, 400], "Ru in a cycle": [0, 0, 0, 0, 0, 0.0063, 0.05], "Ru from the precursor alone, with no sink for its carbon": [0.0057, 0, 0, 0, 0, 0, 0.035], "the same if its residues can form solids": [0.0057, 0, 0, 0, 0, 0, 0.06], "Ru from the precursor alone, if its residues can form solids, and its carbon graphite, with no barrier": [0.013, 0, 0, 0.0069, 3.7, 5.2, 38], "C left in broken ligands by its first dose": [9.9, 16, 17, 18, 17, 17, 17], "at_400_°C_where_the_cycles_give_no_growth": {"left_on_each_nm2": {"C2*": 6.1, "CH3C(C)CCH*": 0.18, "CHC*": 0.064}, "most_limiting_step": "C2H2* → C2H2(g), in the dose and purge of Ru(dmbd)(CO)3. Its barrier on the bare face is 3.22 eV. Made ten times faster both ways, it raises the growth a few cycles later from 0.05 to 0.6, the most of 15 tried that pile up no residue. Over the last 20 of 200 more cycles the mean growth is 0.6 with that haste, and 0.05 without."}}, "r²SCAN+rVV10": {"outcomes": {"50 to 425 °C": "no growth of Ru, with solid C favoured", "450 to 475 °C": "no growth of Ru, with solid C favoured; the precursor by itself deposits more if its residues can form RuC (which is unstable to its elements at 300 °C, and so stands for an impure film)", "500 to 650 °C": "unlimited growth, with solid C favoured; the precursor by itself deposits more if its residues can form RuC (which is unstable to its elements at 300 °C, and so stands for an impure film)"}, "°C": [100, 150, 200, 250, 300, 350, 400], "Ru in a cycle": [0, 0, 0, 0, 0, 0, 0.023], "Ru from the precursor alone, with no sink for its carbon": [0.008, 0, 0, 0, 0, 0, 0.0066], "Ru from the precursor alone, if its residues can form solids, and its carbon graphite, with no barrier": [0.0092, 0, 0, 0, 3.7, 4.0, 9.9], "C left in broken ligands by its first dose": [10, 12, 18, 18, 18, 17, 17], "at_400_°C_where_the_cycles_give_no_growth": {"left_on_each_nm2": {"C2*": 4.1, "CH3C(C)CCH*": 1.2, "CH3C(C)C*": 0.12, "CH*": 0.078}, "most_limiting_step": "C2H2* → C2H2(g), in the dose and purge of (CH3)3CNH2. Its barrier on the bare face is 3.50 eV. Made ten times faster both ways, it raises the growth a few cycles later from 0.023 to 0.21, the most of 14 tried that pile up no residue. Over the last 20 of 200 more cycles the mean growth is 0.16 with that haste, and 0.023 without."}}, "optB88-vdW": {"outcomes": {"50 to 375 °C": "no growth of Ru, with solid C favoured", "400 to 650 °C": "unlimited growth, with solid C favoured; the precursor by itself deposits more if its residues can form RuC (which is unstable to its elements at 300 °C, and so stands for an impure film)"}, "°C": [100, 150, 200, 250, 300, 350, 400], "Ru in a cycle": [0, 0, 0, 0, 0, 0.039, 0.25], "Ru from the precursor alone, with no sink for its carbon": [0, 0, 0, 0, 0, 0.011, 0.17], "the same if its residues can form solids": [0, 0, 0, 0, 0, 0.012, 0.24], "Ru from the precursor alone, if its residues can form solids, and its carbon graphite, with no barrier": [0, 0, 0, 0, 3.6, 4.8, 28], "C left in broken ligands by its first dose": [10, 17, 17, 17, 17, 17, 17], "at_375_°C_where_the_cycles_give_no_growth": {"left_on_each_nm2": {"C2*": 3.5, "CH3C(C)CCH*": 1.4, "CH3C(C)C*": 0.17, "CHC*": 0.08}, "most_limiting_step": "C2H2* → C2H2(g), in the dose and purge of Ru(dmbd)(CO)3. Its barrier on the bare face is 3.00 eV. Made ten times faster both ways, it raises the growth a few cycles later from 0.13 to 0.67, the most of 15 tried that pile up no residue. Over the last 20 of 200 more cycles the mean growth is 0.67 with that haste, and 0.13 without."}}, "RPBE": {"outcomes": {"50 to 650 °C": "no growth of Ru, with solid C favoured"}, "°C": [100, 150, 200, 250, 300, 350, 400], "Ru in a cycle": [0, 0, 0, 0, 0, 0, 0], "Ru from the precursor alone, with no sink for its carbon": [0, 0, 0, 0, 0, 0, 0], "Ru from the precursor alone, if its residues can form solids, and its carbon graphite, with no barrier": [0, 0, 0.59, 4.9, 51, 190, 560], "still_changing_in_the_last_cycle": "50 °C", "C left in broken ligands by its first dose": [6.9, 11, 12, 11, 8.9, 5.8, 4.1], "at_400_°C_where_the_cycles_give_no_growth": {"left_on_each_nm2": {"C2*": 2.7, "C*": 1.7}, "most_limiting_step": "None was found within a few cycles, but making C2H2* → C2H2(g) ten times faster both ways helps later. Over the last 20 of 200 more cycles the mean growth is 0.0021 with that haste, and 0.00018 without. No other step was followed so long."}}, "rev-vdW-DF2, if every adsorbate crowds every other": {"50 to 375 °C": "no growth of Ru, with solid C favoured", "400 to 650 °C": "unlimited growth, with solid C favoured; the precursor by itself deposits more if its residues can form RuC (which is unstable to its elements at 300 °C, and so stands for an impure film)"}}, "one_simulated_cycle": {"about": "Cycle 100 of rev-vdW-DF2's simulation at 400 °C, on each nm². Only the largest amounts are given.", "doses": [{"dose": "Ru(dmbd)(CO)3", "gases_given_off_less_taken_up": {"CO(g)": 0.15, "C2H2(g)": 0.097, "H2(g)": 0.057, "Ru(dmbd)(CO)3(g)": -0.05}, "left_after_its_purge": {"C2*": 6.0, "CH3C(C)CCH*": 0.23, "CHC*": 0.08, "CH*": 0.062}}, {"dose": "(CH3)3CNH2", "gases_given_off_less_taken_up": {"C2H2(g)": 0.053, "H2(g)": 0.043}, "left_after_its_purge": {"C2*": 6.1, "CH3C(C)CCH*": 0.18, "CHC*": 0.064}}]}, "simulated_window_up_to_400_°C": {"rev-vdW-DF2": "none", "r²SCAN+rVV10": "none", "optB88-vdW": "none", "RPBE": "none", "agreement": "No functional has one.", "rev-vdW-DF2, if every adsorbate crowds every other": "none"}}